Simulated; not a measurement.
{"property": "capture of carriers at a defect's level", "host": "wurtzite ZnO", "formula": "ZnO", "space_group": "P6_3mc", "defect": "Li on a site of Zn next to a vacancy of Zn", "symbol": "Li_Zn–v_Zn", "level": "(-2/-3)", "method": "Every value is calculated by DFT, and not measured, in our plane-wave PAW DFT code. Each is under its method's name: the screened hybrid HSE06; DD-r²SCAN, which is r²SCAN with a share of 1/ε∞ = 0.229 of unscreened exact exchange; the middle-range hybrid HISS; or plain r²SCAN, whose gap is too narrow. The cell has 140 sites, on r²SCAN's lattice, with one mean-value k-point and smooth cutoffs centred on 510 eV (HSE06 and HISS) and 540 eV (DD-r²SCAN and r²SCAN). Each charge's start came from a search of many sites, shapes and spins in r²SCAN and HSE06, on an earlier build, or from further HSE06 relaxations that bettered it. HSE06 relaxed those starts. To find two states that a downhill path joins, one charge's structure is then given the other charge and relaxed. Each method relaxed both states at those spins, and followed each along the line through the minima, with closed shells kept unpolarised. Lower electronic states were searched for at both minima's structures, and not at the other points. The points take a looser SCF tolerance than the default, which moved a test's energy by under 0.2 meV. Where the carrier leaves its orbital on the defect, the difference of the two curves is extended as a straight line. Levels have Kumagai and Oba's correction (Phys. Rev. B 89, 195205), and count from that method's own band edges. The ions beyond the cell are added, as a second vibration that a point charge displaces, to the relaxation energies, Huang–Rhys factors, light, barriers and cross-sections. Cross-sections follow Alkauskas, Yan and Van de Walle (Phys. Rev. B 90, 075202), on each method's anharmonic curves. All take HSE06's electron–phonon coupling with the bands within 26 meV of the edge, uncorrected for the cell's charge, and a point charge's Sommerfeld factor at HSE06's harmonic mean mass. That analysis is by our own code. There is no spin–orbit coupling, dispersion term, vibrational entropy or narrowing of the gap by vibrations.", "lab_check": {"result": "This kind missed most of the marks that were set before it was compared with measurements. Only its levels passed. The figures are HSE06's, mostly for Si, Ge and GaN, and no gate oxide or silicon nitride was checked.", "levels": "Passed in HSE06 and DD-r²SCAN, and missed in the other two. 55 of 57 were found, and missed by 0.13 eV on average (10% of the gap), and by up to 0.67. DD-r²SCAN's missed by 0.13, HISS's by 0.18 and r²SCAN's by 0.28. Differences within a host missed by 0.14 eV, which is 90% of their mean size, though those over 0.2 eV had the right sign in 93% of pairs. The only three in oxides (Ga₂O₃ and ZnO) were all about 0.4 eV too shallow (34 to 71% of their depth). HSE06's gaps of GaN and AlN are 8% too narrow, and the other hybrids' 5 to 16% too wide. Oxides' gaps may be further off.", "relaxation_energies": "Missed. 20 were too large by 0.17 eV on average (53% of the measured mean), as an offset and not a factor, and the other hybrids' were larger still. In GaN about 0.07 eV of that comes from how the measured ones are defined. Changes within a host were good to 28%, and those over 0.1 eV had the right sign in 96% of pairs. Ten phonon energies were 37% too low, largely as they leave out the ions beyond the cell.", "light": "Missed. All 16 energies were too low, by 0.45 eV on average (17%; DD-r²SCAN's missed by 12% and HISS's by 11%) and by up to 1.3 in ZnO, though changes over 0.2 eV within a host all had the right sign. Ten widths in GaN were within 11% on average, but their order was unreliable.", "cross_sections": "Missed badly. 30 of 44 got a value. The 16 that release under three times their relaxation energy were off by a median factor of 10, and by up to 10⁵. The other 14 were off by a median factor of about 6,000, and by up to 10¹⁰ or more, nearly all too low, as were all 7 at attractive centres.", "barriers": "Missed. The cross-sections' own had a value for only 11, which missed by 0.02 eV on average, or as much as their size. Of the 16 classical barriers on the curves, 8 were under 0.1 eV, and the rest were 0.12 to 2.3 eV. So a high barrier or a small cross-section here doesn't show that the real capture is slow."}, "known_error": "A random sample, of 69 levels of 25 defects, was repeated in HSE06 in a cell about twice as large, at one k-point. In gaps over 2 eV the levels moved by 0.3% of the gap on average, the relaxation energies by 1.5% of their mean and the barriers by 5% of theirs. In narrower gaps those were 1.3%, 7% and 27%, the last mostly in a few cases. Cross-sections typically moved under twofold, but at worst by over 10⁵ (in Ge). By the later, fuller set of those repeats, about one in nine distances between the minima, and one in seven Huang–Rhys factors, moved by 10% or more. Searching 26 crossings in all coordinates changed their barriers by about 20% of their mean, and lowered 5 by over 0.1 eV. In a small cell, VASP's HSE06 repeated 172 sums of the two relaxation energies to 0.3% of their mean in the wider gaps, and to 0.5% in the narrower. In one more it ended in another electronic state, and was 55% higher. A barrier that rests on an extended curve is rough. Searching 61 defects again, with three times the random moves, found a lower state at 7 of their 183 stable charges (4%).", "definitions": "Q is the mass-weighted distance along the straight line from the higher charge's minimum (x = 0) to the lower's (x = 1). A charge's relaxation energy is its energy at the other's structure above its own minimum. Its phonon energy is from the cell's curvature along Q about that minimum, and its Huang–Rhys factor counts the phonons in its relaxation. A barrier on the curves is the least classical energy at which the two states meet, with the carrier at its band's edge. Tunnelling or a crossing off the line can make a real activation energy far lower, and a repulsive centre's field adds to it. Marcus's is (released − λ)²/4λ, for the mean relaxation energy λ, where the two are within twofold. A capture is inverted if it releases more than the final charge's relaxation energy. Light's energies are vertical ones, between the level and that band's edge. They're given where they lie in the gap and both charges keep the carrier on the defect, and don't show that it glows. A width is at half height, for a Gaussian. It takes one vibration along the line for all those in the cell, and so is narrower than they would give wherever soft and stiff ones both take part. A cross-section is for direct capture by many phonons alone, into one final structure, and is the coefficient over √(3kT/m), with the density-of-states mass. It leaves out capture through excited or hydrogen-like states, other vibrations, Auger capture and light, so a real one can be far larger. The carrier is taken to be in its band, though many oxides trap holes by themselves. A host's atom between the sites, with an empty site beside it, has sometimes just swung aside by about 1 Å, with its bonds whole. A small v is a vacancy.", "notes_with_values_in_HSE06_unless_they_name_another_method": ["Some of these results are doubtful; see the notes after them."], "band_gap_eV": {"HSE06": 2.54, "DD-r²SCAN": 3.35, "HISS": 3.46, "r²SCAN": 1.26}, "level_above_valence_band_eV": {"HSE06": 1.94, "DD-r²SCAN": 2.46, "HISS": 2.51, "r²SCAN": 1.05}, "distance_between_the_minima_u½Å": {"HSE06": 3.88, "DD-r²SCAN": 3.91, "HISS": 3.94, "r²SCAN": 3.49}, "longest_move_of_an_atom_Å": {"HSE06": 0.36, "DD-r²SCAN": 0.36, "HISS": 0.38, "r²SCAN": 0.33}, "part_of_each_relaxation_energy_from_ions_beyond_the_cell_eV": 0.21, "states": [{"charge": -2, "net_spin_μB": 1, "structure_in_HSE06": "One Li lies on a 4-fold site of Zn, with 4 O at 1.93 to 1.99 Å. A 4-fold site of Zn is empty, 3.29 Å from the Li.", "relaxation_is_a_rough_one_from_an_extended_curve_in": "r²SCAN", "relaxation_energy_eV": {"HSE06": 0.96, "DD-r²SCAN": 1.12, "HISS": 1.29, "r²SCAN": 0.46}, "phonon_energy_meV": {"HSE06": 24, "DD-r²SCAN": 25, "HISS": 26, "r²SCAN": 17}, "Huang_Rhys_factor": {"HSE06": 35.0, "DD-r²SCAN": 40.0, "HISS": 44.0, "r²SCAN": 18.0}}, {"charge": -3, "net_spin_μB": 0, "structure_in_HSE06": "One Li lies on a 4-fold site of Zn, with 4 O at 1.86 to 2.04 Å. A 4-fold site of Zn is empty, 3.25 Å from the Li. Of the host's other atoms, these have drawn together: O–Zn from 3.23 to 2.21 Å.", "relaxation_energy_eV": {"HSE06": 1.03, "DD-r²SCAN": 1.1, "HISS": 1.17, "r²SCAN": 0.67}, "phonon_energy_meV": {"HSE06": 26, "DD-r²SCAN": 27, "HISS": 27, "r²SCAN": 22}, "Huang_Rhys_factor": {"HSE06": 35.0, "DD-r²SCAN": 36.0, "HISS": 38.0, "r²SCAN": 24.0}}], "electron_capture": {"reaction": "Li_Zn–v_Zn(-2) + e⁻ → Li_Zn–v_Zn(-3)", "centre": "repulsive", "energy_released_eV": {"HSE06": 0.6, "DD-r²SCAN": 0.89, "HISS": 0.95, "r²SCAN": 0.21}, "barrier_on_the_curves_eV": {"HSE06": 0.05, "DD-r²SCAN": 0.01, "HISS": 0.01, "r²SCAN": 0.07}, "Marcus's_barrier_eV": {"HSE06": 0.04, "DD-r²SCAN": 0.01, "HISS": 0.02, "r²SCAN": 0.05}, "absorbed_light_that_frees_the_carrier_eV": {"HSE06": 1.56, "DD-r²SCAN": 2.01, "HISS": 2.24}, "doubts_on_the_cross_section": "With the coupling at Li_Zn–v_Zn(-3) instead, HSE06 gives 3.4e-22 cm², though that coupling may be another orbital's.", "direct_multiphonon_cross_section_at_300_K_cm²": {"HSE06": 4.7e-20, "r²SCAN": 1.5e-19}, "in_HSE06": {"coupling_eV_per_u½Å": 0.027, "coupling_taken_at": "Li_Zn–v_Zn(-2)", "Sommerfeld_factor_at_300_K": 0.00053, "coefficient_at_300_K_cm³_per_s": 1.1e-12, "cross_section_cm²": {"150 K": 1.8e-21, "450 K": 2e-19}, "its_activation_energy_near_300_K_eV": 0.1}}, "hole_capture": {"reaction": "Li_Zn–v_Zn(-3) + h⁺ → Li_Zn–v_Zn(-2)", "centre": "attractive", "energy_released_eV": {"HSE06": 1.94, "DD-r²SCAN": 2.46, "HISS": 2.51, "r²SCAN": 1.05}, "barrier_rests_on_an_extended_curve_in": "HSE06, DD-r²SCAN, HISS and r²SCAN", "barrier_on_the_curves_eV": {"HSE06": "0.3 to 0.7, by where the extension begins", "r²SCAN": "0.1 to 0.3, by where the extension begins"}, "Marcus's_barrier_eV": {"HSE06": 0.23, "DD-r²SCAN": 0.41, "HISS": 0.33, "r²SCAN": 0.1}, "emitted_light_eV": {"HSE06": 0.99, "DD-r²SCAN": 1.34, "HISS": 1.22}, "its_width_at_0_K_eV": {"DD-r²SCAN": 0.38, "HISS": 0.43}, "doubts_on_the_cross_section": "An attractive centre often captures much faster through its hydrogen-like states.", "direct_multiphonon_cross_section_at_300_K_cm²": {"DD-r²SCAN": 2e-21, "HISS": 2e-19}, "its_range_among_the_hybrids_in_decades": 2.0, "in_HSE06": {"coupling_eV_per_u½Å": 0.0037, "coupling_taken_at": "Li_Zn–v_Zn(-2)", "Sommerfeld_factor_at_300_K": 45.0}}, "agreement_between_methods": {"the_level_lies": {"in the gap's upper half": "HSE06, DD-r²SCAN, HISS and r²SCAN"}, "the_lower_barrier_on_the_curves_is": {"the electron's": "DD-r²SCAN and HISS"}, "the_electron's_capture_is": {"not inverted": "HSE06, DD-r²SCAN, HISS and r²SCAN"}, "the_hole's_capture_is": {"inverted": "HSE06, DD-r²SCAN, HISS and r²SCAN"}, "range_of_λ_among_the_hybrids_as_percent_of_its_mean": 22}, "atoms_in_HSE06": {"orbital_that_takes_the_carrier": "By Löwdin's projections at x = 0.5 and one k-point, which can make like atoms differ, it has 77% on O4 (mostly p), and 2% on the half of the atoms that is furthest from the defect.", "bonds_and_near_distances_that_change_most_Å_from_-2_to_-3": ["O4–Zn3 2.890 → 2.210", "O7–O4 3.587 → 3.894", "O4–O5 3.568 → 3.866", "O6–O4 3.570 → 3.867", "Zn3–O9 2.002 → 2.285", "O4–Li1 1.992 → 1.862", "O4–Zn2 1.972 → 1.869", "Zn1–O4 1.972 → 1.869", "O8–Zn2 1.995 → 2.072"], "shortest_distances_between_a_vacancy's_neighbours_Å": ["O–O 3.53 → 3.56 (3.24 in the perfect crystal)", "O–O 3.55 → 3.59 (3.24 in the perfect crystal)", "O–O 3.55 → 3.59 (3.24 in the perfect crystal)", "O–O 3.57 → 3.87 (3.21 in the perfect crystal)", "O–O 3.57 → 3.87 (3.21 in the perfect crystal)", "O–O 3.59 → 3.89 (3.21 in the perfect crystal)"], "columns": "atom | place at x = 0, in Å from the defect's middle | move to x = 1, in Å | moments at x = 0 and 1, in μB | Bader charges likewise", "nearest_atoms": ["Li1 | 0.00 -1.00 1.30 | 0.00 0.10 0.04 | 0.01 0.00 | 0.89 0.89", "O1 | 1.64 -1.82 0.70 | 0.00 0.00 0.01 | 0.00 0.00 | -1.35 -1.34", "O2 | -1.64 -1.82 0.70 | 0.00 0.00 0.00 | 0.00 0.00 | -1.35 -1.34", "O3 | 0.00 -0.87 3.28 | 0.00 -0.11 0.10 | 0.03 0.00 | -1.33 -1.34", "O4 | 0.00 0.96 0.97 | 0.00 -0.01 0.32 | 0.86 0.00 | -0.77 -1.35", "O5 | 1.76 2.02 -1.94 | 0.01 0.01 -0.02 | 0.01 0.00 | -1.29 -1.29", "O6 | -1.77 2.02 -1.94 | -0.01 0.01 -0.02 | 0.01 0.00 | -1.29 -1.29", "O7 | 0.00 -1.05 -1.99 | 0.00 -0.03 -0.03 | 0.01 0.00 | -1.29 -1.29", "Zn1 | -1.68 1.95 1.27 | 0.07 -0.04 -0.02 | 0.02 0.00 | 1.32 1.29", "Zn2 | 1.68 1.95 1.28 | -0.07 -0.04 -0.02 | 0.02 0.00 | 1.32 1.29", "Zn3 | 0.00 0.97 3.86 | 0.00 -0.01 -0.36 | 0.01 0.00 | 1.30 1.32", "O8 | 1.63 1.94 3.27 | 0.08 0.04 0.05 | 0.02 0.00 | -1.31 -1.32", "O9 | 0.00 1.01 5.87 | 0.00 0.00 -0.08 | 0.00 0.00 | -1.31 -1.31"]}, "curves_in_HSE06": {"columns": "x | Q in u½Å | the cell's energy in eV above its own minimum, of Li_Zn–v_Zn(-2) | of Li_Zn–v_Zn(-3). Brackets mark a point that the curve leaves out, as one charge's electrons are changing their state there or before it, and a dash one that wasn't obtained.", "points": ["-1.38 | -5.35 | 2.646 | 5.193", "-1.06 | -4.12 | 1.436 | 3.670", "-0.73 | -2.84 | 0.629 | 2.481", "-0.39 | -1.51 | 0.164 | 1.560", "0.00 | 0.00 | 0.000 | 0.818", "0.25 | 0.97 | 0.060 | 0.476", "0.50 | 1.94 | 0.225 | 0.225", "0.75 | 2.91 | 0.471 | 0.062", "1.00 | 3.88 | (0.748) | 0.000", "1.38 | 5.37 | (1.119) | 0.232", "1.59 | 6.17 | – | 0.673", "1.78 | 6.91 | – | 1.491", "1.94 | 7.53 | – | 2.703"]}, "host_crystal": {"primitive_cell_Å": ["3.2354 0.0000 0.0000", "-1.6177 2.8020 0.0000", "0.0000 0.0000 5.2115"], "supercell_matrix": [[2, 4, -1], [1, -3, -1], [-4, -3, -1]], "nearest_image_Å": 12.4, "means_over_directions_in_r²SCAN": {"optical_permittivity": 4.36, "static_permittivity": 9.08, "mean_longitudinal_optical_phonon_meV": 70}, "masses_of_one_band_and_valley_in_HSE06": {"electron": {"density_of_states": 0.25, "harmonic_mean": 0.25}, "hole": {"density_of_states": 1.7, "harmonic_mean": 0.7}}}, "notes_on_the_results": {"notes_with_values_in_HSE06_unless_they_name_another_method": ["This Li_Zn–v_Zn(-2) lies 0.08 eV above the lowest that was found at that charge, and so is metastable. The level between the two charges' lowest states is at 2.03 eV from the valence band's edge.", "In the search for starts this pair at -3 lay above its separated parts at every Fermi level, so there it isn't bound, and would last only while they can't move.", "In HSE06 the range of the hole's barrier includes an extension from a point at which two orbitals seem to mix, which tends to be too high.", "In HSE06 and r²SCAN the carrier changes its orbital on the defect between the minima. The curves keep to one orbital, so barriers beyond that change are less sure."]}, "run_times": ["HSE06 relaxation and search for lower electronic states in our DFT code, 4 runs (139 atoms): 20 to 32 s each on one H100.", "HSE06 in our DFT code: both charges' relaxations, the points of both curves, and the searches for lower electronic states (139 atoms): 166 s on one H100.", "HSE06 relaxation of the perfect supercell, and band edges in the primitive cell, in our DFT code (140 atoms): 13 s on one H200.", "HSE06 electron–phonon couplings with the band edges in our DFT code (139 atoms): 105 s on one H100.", "DD-r²SCAN in our DFT code: both charges' relaxations, the points of both curves, and the searches for lower electronic states (139 atoms): 185 s on one H100.", "DD-r²SCAN relaxation of the perfect supercell, and band edges in the primitive cell, in our DFT code (140 atoms): 17 s on one H200.", "HISS in our DFT code: both charges' relaxations, the points of both curves, and the searches for lower electronic states (139 atoms): 239 s on one H100.", "HISS relaxation of the perfect supercell, and band edges in the primitive cell, in our DFT code (140 atoms): 26 s on one H200.", "r²SCAN in our DFT code: both charges' relaxations, the points of both curves, and the searches for lower electronic states (139 atoms): 888 s on 32 vCPUs (AMD EPYC 9755).", "r²SCAN relaxation of the perfect supercell, and band edges in the primitive cell, in our DFT code (140 atoms): 12 s on 32 vCPUs (AMD EPYC)."]}